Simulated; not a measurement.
{"formula": "Hf2ON2", "space_group": "P1", "property": "point defect", "of": {"defect": "Tb on Hf's site", "site": ["Hf", "1a", 0.5329, 0.755, 0.7152]}, "method": {"name": "r²SCAN supercell at one k-point, searched from several starting structures in PBEsol, corrected for its size, and set against HSE06's band edges, with the 4f electrons of Tb held in the core, as many as Tb³⁺ has", "program": "VASP 6.6.1, with our DFT code for the band edges and the permittivity, and pydefect 0.10.1 for the correction", "known_error": "This sort of defect wasn't checked systematically, but donors' levels deeper than 0.1 eV were 0.4 eV from measured ones on average, and anion vacancies' 0.6 eV; any level at which the 4f shell of Tb gains or loses an electron is missing, and so is any charge that needs one; formation energies were 0.5 eV off for Schottky and Frenkel pairs, nearly all in halides, and a like calculation of neutral oxygen vacancies was 0.8 eV off."}, "notes": ["The competing phases have Tb only as trivalent, so a real phase with another valence could raise the defect's least cost.", "The 4f electrons of Tb are held in the core, so any band edge, level or trapping that they would bring is left out.", "The remaining notes are on the crystal's structure and ground state.", "The gap in r²SCAN is typically 20 to 30% too narrow, by our tests."], "caution": "Some of these results are doubtful; see the notes after them.", "structure": {"cell": {"a": 8.689, "b": 8.705, "c": 8.704, "alpha": 109.6, "beta": 109.45, "gamma": 109.24}, "sites": [["Hf", "1a", 0, 0, 0], ["Hf", "1a", 0.0036, 0.509, 0.5024], ["Hf", "1a", 0.0485, 0.2622, 0.7332], ["Hf", "1a", 0.2193, 0.4714, 0.1884], ["Hf", "1a", 0.2426, 0.21, 0.4716], ["Hf", "1a", 0.2614, 0.7278, 0.9696], ["Hf", "1a", 0.2842, 0.9717, 0.7633], ["Hf", "1a", 0.4716, 0.1842, 0.2251], ["Hf", "1a", 0.4976, 0.427, 0.9391], ["Hf", "1a", 0.5028, 0.9376, 0.4332], ["Hf", "1a", 0.5329, 0.755, 0.7152], ["Hf", "1a", 0.7135, 0.4679, 0.6879], ["Hf", "1a", 0.7543, 0.712, 0.4826], ["Hf", "1a", 0.7638, 0.2411, 0.983], ["Hf", "1a", 0.7929, 0.9817, 0.2628], ["Hf", "1a", 0.966, 0.6921, 0.2267], ["O", "1a", 0.2181, 0.737, 0.2147], ["O", "1a", 0.2675, 0.2728, 0.2509], ["O", "1a", 0.4764, 0.4942, 0.7071], ["O", "1a", 0.5198, 0.995, 0.7045], ["O", "1a", 0.7063, 0.6915, 0.2039], ["O", "1a", 0.7351, 0.9845, 0.0087], ["O", "1a", 0.7841, 0.9939, 0.5165], ["O", "1a", 0.9798, 0.4867, 0.7519], ["N", "1a", 0.0088, 0.2545, 0.4631], ["N", "1a", 0.023, 0.7732, 0.5079], ["N", "1a", 0.0232, 0.9498, 0.2317], ["N", "1a", 0.2067, 0.9504, 0.9643], ["N", "1a", 0.2442, 0.1803, 0.7019], ["N", "1a", 0.2885, 0.71, 0.7361], ["N", "1a", 0.2988, 0.4987, 0.9874], ["N", "1a", 0.4777, 0.6789, 0.4401], ["N", "1a", 0.4879, 0.1847, 0.4888], ["N", "1a", 0.5248, 0.9567, 0.2013], ["N", "1a", 0.5279, 0.2348, 0.0209], ["N", "1a", 0.7202, 0.4496, 0.4306], ["N", "1a", 0.7634, 0.4649, 0.9413], ["N", "1a", 0.7921, 0.7531, 0.7483], ["N", "1a", 0.9758, 0.2032, 0.9232], ["N", "1a", 0.9959, 0.4529, 0.2464]], "relaxed_in": "r²SCAN", "starting_structure": "a calculated one from the Materials Project"}, "values": {"host_band_gap_eV": 3.17, "stable_charges": [-1], "further_charges_may_be_stable": true, "transition_levels": [], "formation_energy_with_fermi_level_at_valence_band_top_eV": {"-1": 3.15}, "formation_energy_with_fermi_level_in_mid_gap_eV": 1.56, "growth_for_these_energies": {"favours_the_defect": "most", "chemical_potentials_from_elements_at_0_K_eV": {"Tb": -3.53, "Hf": -3.0}, "in_equilibrium_with": ["N₂ gas at 1000 K and 1 bar", "solid Hf₃O₃N₂ from our own calculations", "solid TbHf₄N₆ from Alexandria"]}}, "ground_state": {"method": "r²SCAN", "program": "our DFT code", "energy_above_hull_meV_per_atom": 0, "magnetic_order": "none"}, "notes_on_the_results": {"notes": ["Charges from +1 to −1 were calculated, in a supercell of 80 atoms whose images lie 10.0 Å apart. There, at one mean-value k-point, away from Γ, VASP relaxed twelve defect structures with PBEsol, and then, with r²SCAN, the best at each charge that the defect held. A relaxation stops, often at its first step in the second functional, once it is predicted to gain under 4 meV more in the first or 8 meV in the second, and that gain is counted. One that runs out of steps may have up to 50 meV left. The size correction (after Kumagai and Oba) uses a static permittivity of 23 to 25 by axis. Of three sites it is on the one that is lowest at a charge of −1, by 0.09 and 0.38 eV in PBEsol. Its other charges were started only there, and on another site its levels may differ. Of the 16 sites that Hf has, only three were calculated.", "Aligned by the mean electrostatic potential, HSE06's valence-band top lies 0.46 eV below r²SCAN's, and its conduction-band bottom 0.25 eV above r²SCAN's, whose gap is 2.45 eV with the supercell's settings. These values leave out spin–orbit coupling, which hardly changes the ground state's gap. Unless it is said below, a deep level stays put while those edges move, so its depth changes by that edge's shift.", "It isn't known whether the defect can turn positive.", "At a charge of −1, it has 3 N at 2.23 to 2.32 Å and 3 O at 2.24 to 2.33 Å, where Hf had 3 N at 2.09 to 2.18 Å and 3 O at 2.13 to 2.21 Å. At a charge of 0 the defect has the localised hole. 30% of its orbital is on one N, with 20% in all on two more N nearby. The first N's 4 bonds to Hf, of 2.08 to 2.24 Å, lengthen by between 0.02 and 0.11 Å.", "The following capture's numbers are only for information, and aren't settled, since the energy of one of its two charges isn't. At a charge of 0 the defect can capture an electron from the conduction-band bottom, which frees 2.87 eV. The atoms then move, by 2.1 amu^½ Å in mass-weighted distance, and give 0.64 eV to phonons, so the emission peaks at 2.22 eV. Of that relaxation, 0.20 eV is the correction for the cell's size, mostly for the ions' polarisation beyond it. The motion and its forces are only those within the cell. By the forces that set off that motion, the phonons' mean energy is 54 meV, and so the Huang–Rhys factor is 12. That makes the band 0.44 eV wide at half its height in the cold, and 0.50 eV at 300 K. The two states' parabolas cross 1.9 eV up, which is the classical barrier to capture without light. Any error in HSE06's gap passes into these energies.", "A hole traps itself beside it by 0.30 eV, and in the perfect crystal by perhaps 0.23 eV, so the defect hardly binds it, and the energy and levels at a charge of 0 aren't counted.", "These numbers aren't settled, and are only for information. With the Fermi level at the valence-band top, the formation energy came out at 8.14 eV at a charge of +1 and 2.85 eV at 0. A localised carrier's energy is from an orbital of the distorted cell without it, and moves with its band edge from r²SCAN to HSE06. Counted from the valence-band top, the runs put the level (0/−1) at 0.30 eV.", "N₂ and O₂ are taken as no richer than at 1000 K and 1 bar, and all else is at 0 K. With the Fermi level less than 0.02 eV below the conduction-band bottom its energy is below zero, so it would form until it had pushed the Fermi level back.", "Only the nearest neighbours are listed, so longer bonds may be left out. HSE06 often makes so wide a gap too narrow, by a few tenths of an eV or, in the widest, by over 2 eV, so levels may lie further from one edge or both than is given, and one just inside the true gap may be missed. The edges' error also passes into the formation energies of charged states, and of those with a shallow or localised carrier.", "Another form of this crystal is 2 meV per atom lower, so this one may be unstable to a distortion that this supercell can't hold."]}, "run_times": {"this_property": ["Our DFT code, r²SCAN single point (40 atoms, 3×3×3 k-mesh): 23 s on 16 vCPUs (AMD EPYC).", "Our DFT code, HSE06 single point with band energies (40 atoms, 3×3×3 k-mesh, bands at 1 k-point): 13 min on 32 vCPUs (Intel Xeon).", "Our DFT code, r²SCAN single point with band energies (40 atoms, 48 k-points, bands at 4 k-points): 51 s on 16 vCPUs (AMD EPYC).", "Our DFT code, r²SCAN DFPT Γ-point phonons, permittivity and Born charges with their ground state (40 atoms, 3×3×3 k-mesh, further k-points of its own for the field's response): 11 min on 16 vCPUs (AMD EPYC).", "pydefect, finite-size charge corrections, 18 runs: 2 to 4 s each on 4 vCPUs, summing to 42 s.", "Its runs, timed or not, include those on the perfect crystal, and any on an element, but not those behind its hull of competing phases."]}}